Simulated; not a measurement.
{"formula": "K3NaRe2O9", "space_group": "P6_3/mmc", "property": "band gap under pressure", "method": {"name": "r²SCAN, from cells of slightly less and more volume with the shape and atoms relaxed, at 0 K", "program": "dft", "known_error": "In our tests of r²SCAN on nine mostly stiff crystals without moments, the gap's dE/d ln V was on average 1.0 eV from the measured one and its dE/dP 7 meV per GPa, though a soft crystal's error per GPa can be many times that."}, "notes": ["The slopes leave out spin–orbit coupling, which can change them.", "The remaining notes are on the crystal's structure and ground state.", "The gap in r²SCAN is typically 20 to 30% too narrow, by our tests."], "caution": "Some of these results are doubtful; see the notes after them.", "values": {"gap_slope_with_pressure_meV_per_GPa": 0.5, "gap_slope_with_log_volume_eV": -0.02, "least_direct_gap_slope_with_log_volume_eV": -0.02, "hydrostatic_bulk_modulus_GPa": 46.3}, "structure": {"cell": {"a": 5.997, "c": 14.309}, "sites": [["K", "2b", 0, 0, 0.25], ["K", "4f", "1/3", "2/3", 0.1155], ["Na", "2a", 0, 0, 0], ["Re", "4f", "1/3", "2/3", 0.6488], ["O", "6h", 0.5298, 0.0596, 0.25], ["O", "12k", 0.1819, 0.3638, 0.5935]], "relaxed_in": "r²SCAN", "starting_structure": "a calculated one from the Materials Project"}, "ground_state": {"method": "r²SCAN", "program": "dft", "energy_above_hull_meV_per_atom": 0, "band_gap_eV": 2.31, "band_gap_with_spin_orbit_eV": 2.23, "magnetic_order": "none"}, "notes_on_the_results": {"notes": ["With 2% less and more volume (steps of 0.02 in ln V), and the shape and atoms relaxed, the pressure changes by +1.00 and −0.85 GPa, which is a bulk modulus of 46.3 GPa. Each 1% of volume changes a by 0.32% and c by 0.37%.", "The r²SCAN gap changes by +2 meV when squeezed and by +2 meV when stretched, so dE/d ln V is −0.02 eV and dE/dP is 0.5 meV per GPa. The two sides differ, so that slope is rough.", "The gap stays direct, so the least direct gap has nearly the same slope.", "A small strain leads to a lower energy, so the structure may be unstable, and these results are for it with its symmetry kept.", "A slope of under 1 eV in the volume is within the method's error, so even its sign is unsure."]}, "run_times": {"this_property": ["r²SCAN relaxation in a fixed cell, 7 runs (30 atoms, 147 k-points): from 12 s (1 step) to 25 s (6 steps) on 16 vCPUs (AMD EPYC), summing to 2.1 min.", "r²SCAN single point with band energies, 3 runs (30 atoms, 32 k-points, bands at 20 k-points): 7 to 12 s each on 16 vCPUs (AMD EPYC), summing to 28 s.", "Together these used 42 vCPU-minutes."]}}